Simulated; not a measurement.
{"film": "amorphous In–Ga–Zn oxide (In:Ga:Zn = 1:3:6)", "defect": "an oxygen vacancy", "method": "Plane-wave PAW DFT in VASP 6.6.1, with the potentials In_d, Ga_d_GW, Zn, O and H, at 450 eV, in a periodic amorphous cell of about 72 metal atoms, made self-consistent at the one k-point (¼, ¼, ¼). Each run begins with a rough one in PBEsol, which in a charged cell gives a BRMIX warning, as it starts from neutral atoms. Every run is a single point at a structure that r²SCAN relaxed in our DFT code, in a cell that a learned potential had quenched. A defect's structure is a minimum from a search about one site. It needn't be the lowest there, nor its charge the stable one. The cell has one defect for about 100 O, and a uniform background cancels any charge. Its O are matched to the perfect film's by the least movement, which also names any vacant site, and a distance from the defect is from the nearest of that site and its H. The O K edge is the absorption of X-rays by one O's 1s electron, in the dipole approximation, as the mean of three polarisations. The cell is made self-consistent, without spin, with a whole 1s electron or half of one taken from that O and from the cell, in the meta-GGA r²SCAN or LAK. With that density held, the empty levels are found at four special k-points. A line's energy is its level, plus the cost in total energy of the whole hole in the same functional, plus one constant for each method, which puts crystalline ZnO's highest peak at 537.6 eV, the median of seven published spectra, which span 1.1 eV. Lines are Gaussians, 1 eV wide at half height, and there are no vibrations or excitations of a second electron. Everything is for 528 to 548 eV. The edge is where the cross-section first reaches 0.25 Mb, the mean energy is weighted by it, and a peak is a maximum that stands out by 3% of the highest. An initial-state shift is the depth of r²SCAN's 1s level with no hole, less the mean in the perfect cell. For that, the levels of the half of the atoms that lie furthest from the defect are aligned with the perfect cell's. The O is the hydroxyl's, or at a vacancy the one within 4 Å whose level the vacancy changes most, up or down. It's compared with the O at the same site of the perfect film. A film's spectrum would be the mean over all its O. In, Ga and Zn count as bonded to O within 2.65, 2.35 and 2.5 Å, and to H within 2.45, 2.2 and 2.25, and H to O within 1.3.", "film's_making": "The film is modelled by 8 cubic, periodic and stoichiometric cells of 154 atoms, with no surface and no hydrogen of their own. A learned potential cooled each from a melt, at 10 K/ps from 1,900 to 700 K, at no pressure. r²SCAN relaxed the cells to zero pressure, though a cube keeps a shear stress of about 1 GPa, and aged them: it put a vacancy (neutral, and +2) or a proton at each O, or a hydride beside each metal atom, relaxed, undid that and relaxed again, and kept any form that was over 0.04 eV lower with no O–O or metal–metal bond. A wider search can still find lower ones. A sputtered or ALD film isn't made so, and its structure may differ.", "known_errors": "At three sites in r²SCAN with a whole hole, a 3×3×3 mesh in place of the four k-points changed the cross-section by 1% on average, and moved the edge and peaks by at most 0.1 eV, though a faint peak can come or go. No larger cell was tried, and no second code has repeated a spectrum.", "lab_check": "Six measured peaks of crystalline β-Ga₂O₃, In₂O₃ and Mg(OH)₂ were compared with our nearest ones. On the scale that we had fixed beforehand, from the highest peaks of ZnO and MgO, r²SCAN's with a whole hole were 1.0 eV off on average, or 30% of the peaks' spacing, which misses our bar of 15%. That matched different peaks of MgO, so after seeing the spectra we set the scale here on ZnO alone. On it the miss is 0.5 eV (15%) with a whole hole in either functional, which is no fresh test. Half a hole does as well on the oxides, but gives no separate first peak in the hydroxide. The heights weren't checked, and we found no measured spectrum of a film like these or of a defect.", "series": "O K edges: oxygen vacancies in amorphous In–Ga–Zn oxide (In:Ga:Zn = 1:3:6)", "cell": {"name": "cell 6, site 112", "atoms_with_no_defect": "In7 Ga21 Zn42 O84", "side_Å": 12.43, "film's_density_g/cm³": 5.44}, "charge": "0", "metals_about_the_vacant_site_in_the_perfect_film": "GaZn3", "atoms_within_4_Å_of_the_defect_or_described_below,_by_their_numbers_in_this_cell,_xyz_in_Å": "the vacant site: 0.00 0.00 0.00; Zn 34: 0.51 -0.35 1.58; Zn 63: 0.35 1.68 -0.26; O 150: 0.21 -1.72 0.16; Zn 33: 1.72 -0.58 -0.63; Ga 8: -1.61 -1.30 -0.48; O 143: -2.47 -0.10 0.75; O 115: -1.58 2.25 -0.23; O 86: 1.43 -0.54 -2.53; O 136: -2.66 -0.24 -1.84; O 87: -1.03 -2.34 -2.03; Ga 22: -2.40 1.55 1.61; O 76: -0.80 -0.46 3.16; O 95: 0.95 2.32 -2.15; O 151: 1.61 3.10 0.49; O 118: 1.80 -1.31 2.79; O 119: -2.21 -2.79 0.52; Ga 27: 0.06 -1.53 -3.26; Zn 40: -3.28 1.29 -0.91; O 107: 3.44 -1.37 0.10; In 2: -0.03 -3.77 -0.83", "about_this_form": ["In r²SCAN this form's highest filled level lies 0.3 to 0.7 eV under the conduction edge. "], "O": "atom 115", "is": "the most changed O within 4 Å", "neighbours_(and_how_many_O_each_metal_has)": "Ga at 1.85 Å (4 O), Zn at 2.01 Å (3 O), Zn at 2.07 Å (5 O), Ga at 2.13 Å (5 O)", "from_the_defect_Å": 2.76, "in_the_perfect_film": "Ga at 1.82 Å (4 O), Zn at 1.93 Å (4 O), Zn at 1.93 Å (5 O)", "moved_from_there_Å": 0.7, "initial-state_shift_in_r²SCAN_eV": 0.18, "of_which_the_change_from_the_perfect_film_eV": 0.61, "absorption_in_the_perfect_film": {"cross-section_in_Mb_at_every_0.5_eV_from_528_eV": {"r²SCAN, whole hole": "0.00 0.00 0.00 0.00 0.00 0.01 0.03 0.08 0.18 0.34 0.52 0.75 1.00 1.18 1.12 0.82 0.66 0.70 0.72 0.73 0.73 0.68 0.61 0.55 0.54 0.56 0.55 0.50 0.44 0.42 0.43 0.45 0.46 0.42 0.37 0.36 0.37 0.39 0.42 0.40 0.39", "r²SCAN, half a hole": "0.00 0.00 0.00 0.00 0.01 0.03 0.06 0.12 0.21 0.30 0.42 0.61 0.85 1.11 1.12 0.94 0.87 0.88 0.87 0.87 0.88 0.81 0.71 0.67 0.69 0.72 0.69 0.61 0.56 0.55 0.57 0.59 0.54 0.46 0.43 0.43 0.45 0.47 0.46 0.43 0.43", "LAK, whole hole": "0.00 0.00 0.00 0.00 0.00 0.01 0.04 0.10 0.22 0.37 0.55 0.80 1.06 1.16 1.00 0.72 0.64 0.68 0.68 0.68 0.68 0.64 0.58 0.53 0.52 0.54 0.53 0.48 0.42 0.41 0.43 0.46 0.46 0.42 0.36 0.35 0.35 0.38 0.40 0.39 0.38"}, "peaks_in_eV_(and_Mb)": {"r²SCAN, whole hole": "534.6 (1.19), 537.8 (0.73), 543.8 (0.46)", "r²SCAN, half a hole": "534.7 (1.16), 540.5 (0.72), 543.4 (0.59), 546.5 (0.47)", "LAK, whole hole": "534.4 (1.16), 537.9 (0.68), 543.8 (0.47)"}, "edge_eV": {"r²SCAN, whole hole": 532.22, "r²SCAN, half a hole": 532.25, "LAK, whole hole": 532.09}, "mean_energy_eV": {"r²SCAN, whole hole": 538.86, "r²SCAN, half a hole": 539.15, "LAK, whole hole": 538.79}}, "absorption_with_the_defect": {"cross-section_in_Mb_at_every_0.5_eV_from_528_eV": {"r²SCAN, whole hole": "0.00 0.00 0.00 0.00 0.00 0.01 0.04 0.12 0.23 0.35 0.57 0.86 1.00 0.97 0.85 0.74 0.62 0.66 0.76 0.78 0.81 0.86 0.87 0.89 0.92 0.80 0.62 0.51 0.44 0.38 0.33 0.30 0.28 0.28 0.28 0.31 0.36 0.37 0.35 0.32 0.33", "r²SCAN, half a hole": "0.00 0.00 0.00 0.00 0.01 0.03 0.08 0.16 0.24 0.35 0.58 0.81 0.95 0.95 0.90 0.78 0.73 0.79 0.79 0.83 0.94 0.98 0.98 1.15 1.24 1.06 0.85 0.72 0.59 0.49 0.42 0.38 0.36 0.33 0.36 0.41 0.42 0.42 0.39 0.38 0.39", "LAK, whole hole": "0.00 0.00 0.00 0.00 0.00 0.01 0.06 0.16 0.27 0.38 0.61 0.84 0.92 0.89 0.81 0.71 0.61 0.66 0.73 0.73 0.77 0.82 0.83 0.87 0.90 0.77 0.60 0.49 0.42 0.36 0.32 0.29 0.27 0.27 0.26 0.31 0.35 0.36 0.34 0.32 0.33"}, "peaks_in_eV_(and_Mb)": {"r²SCAN, whole hole": "534.1 (1.01), 539.9 (0.92), 546.4 (0.37)", "r²SCAN, half a hole": "534.2 (0.96), 539.9 (1.25), 546.2 (0.42)", "LAK, whole hole": "534.1 (0.92), 539.9 (0.90), 546.3 (0.36)"}, "edge_eV": {"r²SCAN, whole hole": 532.07, "r²SCAN, half a hole": 532.06, "LAK, whole hole": 531.92}, "mean_energy_eV": {"r²SCAN, whole hole": 538.65, "r²SCAN, half a hole": 538.95, "LAK, whole hole": 538.6}}, "change_from_the_perfect_film_eV": {"edge": {"r²SCAN, whole hole": -0.15, "r²SCAN, half a hole": -0.19, "LAK, whole hole": -0.17}, "mean energy": {"r²SCAN, whole hole": -0.21, "r²SCAN, half a hole": -0.2, "LAK, whole hole": -0.19}}, "run_times": ["r²SCAN ground state, with core levels and field gradients, in VASP, 2 runs (153 to 154 atoms): 372 to 434 s each on 16 vCPUs (Intel Xeon).", "r²SCAN single point with a core hole, and its absorption at that density, in VASP, 2 runs (153 to 154 atoms): 1,910 to 2,100 s each on 16 vCPUs (AMD EPYC).", "r²SCAN single point with half a core hole, and its absorption at that density, in VASP, 2 runs (153 to 154 atoms): 1,000 to 1,598 s each on 16 vCPUs (AMD EPYC).", "LAK single point with a core hole, and its absorption at that density, in VASP, 2 runs (153 to 154 atoms): 1,186 to 2,139 s each on 16 vCPUs (AMD EPYC).", "LAK ground state, with core levels and field gradients, in VASP, 2 runs (153 to 154 atoms): 448 to 616 s each on 16 vCPUs (AMD EPYC, Intel Xeon)."]}